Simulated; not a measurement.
{"formula": "Pd5GeSb", "space_group": "P4/mmm", "property": "Mössbauer parameters", "of": {"nucleus": "121Sb"}, "method": {"name": "r²SCAN", "program": "dft", "known_error": "In our tests its isomer shifts missed 16 measured ones by 0.5 mm/s on average, and its quadrupole couplings missed 83 measured ones of various elements, three of them Sb's, by 10% in the median."}, "notes": ["The parameters are for atoms at rest. Velocities are for the γ ray of 37.13 keV. The coupling is eQVzz, for the ground level's tabulated quadrupole moment Q of −543 mb (Stone, IAEA, INDC(NDS)-0833, 2021).", "The isomer shift is against InSb, from the density at the nucleus by a straight line that is fitted to the measured shifts of 16 sites. In our tests that line put InSb itself at +0.47 mm/s, and not at zero. How well it ranks similar crystals hasn't been tested.", "Spin–orbit coupling is left out, which can move the gradients at and beside Sb. In our tests it moved some heavy elements' by next to nothing, and Bi's in Bi₂Se₃ by over half."], "caution": "Some of these results are doubtful; see the notes after them.", "values": {"sites": {"Sb": {"isomer_shift_mm_per_s": 0.97, "quadrupole_coupling_mm_per_s": -1.13, "Vzz_1e21_V_per_m2": 2.59, "asymmetry": 0, "Vzz_axis": "along c"}}}, "structure": {"cell": {"a": 4.022, "c": 7.025}, "sites": [["Pd", "1a", 0, 0, 0], ["Pd", "4i", 0, 0.5, 0.2884], ["Ge", "1b", 0, 0, 0.5], ["Sb", "1c", 0.5, 0.5, 0]], "relaxed_in": "r²SCAN", "starting_structure": "a calculated one, made by putting other elements into a structure from the Materials Project or the Crystallography Open Database and relaxing it with the learned potential PET-OMat"}, "ground_state": {"method": "r²SCAN", "program": "dft", "energy_above_hull_meV_per_atom": 17, "magnetic_order": "none"}, "notes_on_the_results": {"notes": ["At Sb, a coarser mesh of k-points changes the quadrupole coupling by 0.10 mm/s.", "By Löwdin's projections, Sb's valence shell holds 1.60 s and 3.26 p electrons, of which the p orbital along the axis of Vzz holds 1.09 electrons, and the two across it 1.08 each on average. These counts move charge from anions to cations, so they compare only between sites with like neighbours, and to about 0.03 electron. In our tests an imbalance of under 0.2 electron followed the gradient poorly. In a few test crystals an s electron was worth about −19 mm/s of shift, and a p electron +1."]}, "run_times": {"this_property": ["r²SCAN single point with electric field gradients (7 atoms, 3,468 k-points): 14 s on 16 vCPUs (AMD EPYC).", "r²SCAN single point with electric field gradients (7 atoms, 1,536 k-points): 19 s on 4 vCPUs (AMD EPYC).", "r²SCAN single point (7 atoms, 720 k-points): 17 s on 4 vCPUs (AMD EPYC).", "Together these used 6.1 vCPU-minutes."]}}